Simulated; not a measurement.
{"material": "amorphous Zn₇₄In₂₆ oxide", "family": "amorphous oxide semiconductors", "design": {"base": "Zn", "second": "In", "second_percent": 26, "third": null, "third_percent": 0, "fourth": null, "fourth_percent": 0}, "nominal_atomic_percent": {"In": 12.21, "O": 53.05, "Zn": 34.74}, "method": "One cell of this glass, which learned potentials quenched from the melt and DFT then relaxed. One cell's values scatter about the glass's. Springs kept the hot anions from pairing. So fast a quench leaves more disorder than a real glass has, and the composition may really crystallise or unmix. VASP then calculated the cells in r²SCAN+rVV10 at one k-point, without spin. A cell counts as relaxed if no force is over 0.15 eV/Å. A learned potential proposes how the ions follow a strain or a field, and directions in which it slides are pinned. That can leave one cell's modulus a fifth too high. The moduli are Voigt's averages, an upper bound. Neighbours are counted within 1.32 times the cation's usual distance to its three nearest anions, and their means are over the cations. The mean bond length averages each kind of bond's median. The formation energy is from the elements' crystals and molecules, whose runs had their own cutoff and k-meshes, with no correction. The electrons' responses are plain r²SCAN's. ε∞ is from our DFT code, by perturbation theory on a 3×3×3 mesh, with the cells as VASP had relaxed them. The ions' part of κ is VASP's, with Born charges from a finite field at one k-point. The spectrum is VASP's, of independent electrons on a 3×3×3 mesh, with the empty bands raised by HSE06's shift. Tauc's line is fitted where α is 30,000 to 200,000 per cm, and no gap is given where it ends well below the cells' lowest transitions. The index is at 633 nm, from our DFT code's ε∞, with that spectrum's dispersion.", "check_against_measurements": {"summary": "Against measurements on dense films and bulk glasses of oxides and oxynitrides, this method's mean error, and its root-mean-square error in a change, were: density 1% low and 5% (45 cases); Young's modulus 18% low and 21% (29 cases); index 1% high and 3% (34 cases); dielectric constant κ 3% low and 37% (76 cases); Tauc gap 13% low and 23% (31 cases, and 1 with no value). Over amorphous materials of all sorts, they were 1% high and 2% for 50 bond lengths, and 1% high and 13% for 53 coordination numbers. No formation energy or thermal conductivity was compared. Those cases had ε∞ from VASP's finite field at one k-point, so the index and κ with our DFT code's ε∞ haven't been compared with measurements.", "properties": {"density": {"bar": "met", "least_change_taken_as_resolved": "12%"}, "Young's modulus": {"bar": "missed, with an error in a change of 21% (23% among films), against a bar of 11% and 64% for predicting no change", "least_change_taken_as_resolved": "26%"}, "refractive index": {"bar": "missed, with an error in a change of 4.1% among films, against a bar of 3.5% and 19% for predicting no change", "least_change_taken_as_resolved": "7%"}, "dielectric constant κ": {"bar": "missed, with an error in a change of 37% (45% among films), against a bar of 15% and 90% for predicting no change", "least_change_taken_as_resolved": "57%"}, "mean bond length": {"bar": "missed, with an error in a change of 2.7% among films, against a bar of 2% and 22% for predicting no change", "least_change_taken_as_resolved": "4%"}, "mean coordination number": {"bar": "missed, with an error in a change of 13% (15% among films), against a bar of 10% and 69% for predicting no change", "least_change_taken_as_resolved": "17%"}}}, "atoms_in_the_cell": {"In": 12, "O": 52, "Zn": 34}, "density_g_per_cm3": 5.848, "youngs_modulus_gpa": 82.422, "mean_coordination": 4.391, "mean_bond_length_angstrom": 2.022, "formation_energy_ev_per_atom": -1.585, "static_dielectric_constant": 14.259, "refractive_index": 2.224, "bulk_modulus_gpa": 89.033, "shear_modulus_gpa": 30.624, "electronic_dielectric_constant": 4.437, "hse06_gap_between_levels_at_gamma_ev": 2.159, "failures": [], "structure_from_the_learned_potential": {"cubic_cell_side_angstrom": 10.843, "positions_angstrom": {"In": [[6.041, 7.816, 6.571], [9.211, 3.636, 7.254], [8.621, 7.567, 1.121], [5.639, 8.669, 1.805], [6.599, 2.818, 1.91], [0.689, 1.755, 0.345], [9.429, 4.574, 10.41], [1.729, 0.828, 4.041], [5.768, 6.014, 3.616], [8.196, 8.974, 4.333], [8.863, 4.951, 3.988], [6.268, 2.534, 9.419]], "O": [[10.14, 8.28, 10.456], [7.552, 8.39, 7.841], [8.953, 5.325, 5.99], [4.212, 5.01, 4.474], [10.124, 8.178, 4.855], [10.799, 7.96, 7.583], [1.614, 5.998, 3.303], [5.244, 3.676, 8.072], [9.27, 0.271, 8.619], [2.245, 8.062, 5.528], [4.774, 9.463, 6.229], [8.096, 10.557, 5.675], [0.41, 2.972, 7.109], [0.769, 0.111, 5.965], [0.292, 5.518, 0.447], [3.34, 10.418, 3.583], [8.167, 6.324, 10.283], [9.742, 2.887, 0.77], [1.983, 3.405, 0.934], [5.297, 6.774, 9.654], [2.367, 2.637, 4.643], [6.931, 7.355, 4.764], [9.504, 6.39, 2.619], [1.954, 0.827, 1.731], [2.973, 9.097, 8.893], [2.741, 4.55, 8.864], [8.868, 9.233, 2.368], [4.217, 9.551, 0.547], [4.731, 2.201, 2.619], [7.87, 1.567, 2.981], [6.973, 9.172, 0.171], [5.381, 1.579, 5.248], [7.019, 1.211, 0.304], [1.13, 5.428, 6.048], [10.181, 5.218, 8.549], [6.569, 6.789, 1.747], [6.16, 0.5, 8.428], [4.32, 6.72, 6.906], [6.425, 10.046, 3.112], [7.011, 4.339, 3.348], [3.17, 1.182, 7.579], [4.336, 7.673, 3.178], [8.341, 3.123, 9.124], [10.551, 0.612, 3.531], [4.17, 1.522, 10.238], [1.13, 0.636, 9.461], [8.828, 2.394, 5.646], [10.547, 3.727, 3.565], [2.716, 6.773, 0.354], [9.974, 0.245, 0.589], [1.169, 8.647, 2.008], [6.112, 3.88, 0.234]], "Zn": [[3.481, 2.11, 1.161], [8.791, 1.364, 10.154], [10.358, 6.622, 6.246], [4.877, 0.512, 6.853], [3.05, 0.112, 9.305], [5.677, 10.741, 10.329], [2.721, 6.075, 5.158], [7.799, 10.392, 7.673], [9.682, 2.184, 2.734], [4.239, 3.095, 4.486], [10.472, 10.054, 9.672], [0.875, 3.672, 5.217], [3.154, 8.34, 7.218], [0.222, 7.359, 3.402], [3.815, 7.967, 10.137], [7.275, 1.542, 4.956], [10.647, 10.072, 2.114], [3.753, 8.891, 4.641], [7.831, 10.809, 1.704], [4.55, 5.436, 8.299], [6.866, 7.96, 9.534], [9.661, 7.178, 8.855], [3.563, 2.791, 8.5], [0.584, 9.046, 6.136], [1.162, 1.237, 7.526], [6.272, 5.715, 0.124], [1.127, 4.723, 7.854], [0.78, 4.603, 2.172], [2.852, 6.93, 2.257], [2.14, 4.958, 10.629], [5.081, 0.495, 3.614], [9.827, 0.727, 5.496], [0.834, 7.439, 0.377], [2.714, 9.897, 1.728]]}}, "structure_relaxed_by_dft": {"cubic_cell_side_angstrom": 10.797, "positions_angstrom": {"In": [[6.021, 7.763, 6.565], [9.159, 3.635, 7.231], [8.6, 7.506, 1.129], [5.626, 8.633, 1.799], [6.584, 2.789, 1.882], [0.671, 1.748, 0.364], [9.386, 4.561, 10.365], [1.727, 0.817, 4.034], [5.752, 5.977, 3.595], [8.143, 8.943, 4.317], [8.826, 4.903, 3.999], [6.21, 2.517, 9.381]], "O": [[10.088, 8.24, 10.42], [7.568, 8.331, 7.805], [8.888, 5.326, 5.987], [4.204, 4.986, 4.457], [10.065, 8.15, 4.848], [10.783, 7.952, 7.579], [1.61, 5.965, 3.298], [5.233, 3.651, 7.993], [9.258, 0.284, 8.554], [2.217, 8.045, 5.482], [4.764, 9.409, 6.226], [8.059, 10.525, 5.653], [0.397, 2.969, 7.099], [0.773, 0.13, 5.946], [0.29, 5.493, 0.439], [3.331, 10.368, 3.562], [8.118, 6.293, 10.234], [9.678, 2.877, 0.769], [1.967, 3.387, 0.932], [5.286, 6.764, 9.576], [2.366, 2.627, 4.619], [6.902, 7.309, 4.755], [9.469, 6.327, 2.617], [1.937, 0.824, 1.733], [2.909, 9.058, 8.865], [2.742, 4.537, 8.816], [8.848, 9.161, 2.367], [4.22, 9.516, 0.525], [4.722, 2.18, 2.607], [7.838, 1.535, 2.964], [6.974, 9.153, 0.186], [5.359, 1.575, 5.233], [6.988, 1.217, 0.289], [1.118, 5.419, 6.022], [10.129, 5.208, 8.511], [6.548, 6.752, 1.734], [6.136, 0.484, 8.398], [4.275, 6.694, 6.856], [6.415, 9.988, 3.115], [6.988, 4.303, 3.315], [3.143, 1.161, 7.534], [4.333, 7.638, 3.167], [8.278, 3.125, 9.088], [10.505, 0.591, 3.523], [4.158, 1.525, 10.183], [1.116, 0.636, 9.446], [8.787, 2.417, 5.606], [10.508, 3.697, 3.561], [2.724, 6.738, 0.351], [9.899, 0.239, 0.598], [1.188, 8.592, 1.995], [6.015, 3.859, 0.234]], "Zn": [[3.475, 2.115, 1.155], [8.754, 1.369, 10.089], [10.313, 6.615, 6.225], [4.855, 0.501, 6.822], [3.034, 0.116, 9.27], [5.648, 10.69, 10.292], [2.725, 6.058, 5.145], [7.771, 10.354, 7.632], [9.64, 2.166, 2.733], [4.237, 3.079, 4.469], [10.422, 9.995, 9.625], [0.88, 3.654, 5.207], [3.104, 8.311, 7.186], [0.221, 7.317, 3.411], [3.803, 7.932, 10.073], [7.246, 1.538, 4.927], [10.612, 10.008, 2.111], [3.756, 8.852, 4.629], [7.848, 10.746, 1.66], [4.542, 5.406, 8.236], [6.866, 7.939, 9.506], [9.583, 7.161, 8.8], [3.525, 2.786, 8.411], [0.57, 9.033, 6.111], [1.126, 1.231, 7.525], [6.214, 5.687, 0.114], [1.122, 4.731, 7.827], [0.773, 4.584, 2.169], [2.824, 6.937, 2.256], [2.139, 4.935, 10.581], [5.068, 0.484, 3.601], [9.783, 0.742, 5.472], [0.842, 7.403, 0.356], [2.716, 9.865, 1.699]]}}, "run_times": ["r²SCAN response to a field in our DFT code, 4 runs (98 to 100 atoms): 28 to 38 s each on one H100."]}